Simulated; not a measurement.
{"pair": "K–Ca", "atomic_numbers": [19, 20], "series": ["Short-range repulsion between K and another atom", "Short-range repulsion between Ca and another atom"], "about": "The energy of two neutral atoms as they're pushed together, over that of the separate atoms in the same method. It sets how an ion scatters and slows in plasma etching, sputtering and implantation. Each value is that of the lowest electronic state found with the nuclei at rest. A real collision can be too fast to stay in that state, and can eject electrons, and in a solid the neighbours change the last few eV.", "method": "All-electron calculations in PySCF, spin-unrestricted, with scalar relativity (spin-free X2C), Gaussian nuclei, density fitting and no spin–orbit coupling. The basis is Dyall's uncontracted all-electron triple-zeta one, to which we added even-tempered diffuse functions, and d and f functions in its gaps. It has no counterpoise correction. Of the functionals, r²SCAN is the main one, and only ωB97M-V has a term for dispersion.", "search": "At each distance r²SCAN searched the spins and the numbers of filled σ, π, δ and φ orbitals, in the like double-zeta basis, with real orbitals and the symmetry C2v. It moved one electron at a time, tried the neighbouring distances' configurations and orbitals, and tried opposite spins on the two atoms. The other methods ranked up to twelve of its configurations within 2 eV of its lowest, in that basis. Its own lowest few and each of theirs were then run in the triple-zeta basis, where each method gives its lowest. They all start from r²SCAN's orbitals, so they can miss a state that it puts higher or lacks, as where Hartree–Fock would part the two spins further, or slide into another of the same symmetry. No solution's stability was tested, so one may be a saddle point, and too high. For each free atom, up to eight within 2 eV were run in every method. A d-block atom was also run from every high-spin filling of its s and d orbitals, and of their hybrids. Under about 100 eV, Hartree–Fock then made a like search of its own for the pair, and gives the lower of its two results. MP2 and CCSD(T) weren't run on that search's states.", "correlated_methods": "CCSD(T) is unrestricted MP2 in the triple-zeta basis, plus the difference between CCSD(T) and MP2 in the double-zeta one, without its highest empty orbitals. For the pair it's the lowest over the configurations that are lowest in r²SCAN, ωB97M-V or MP2. A run with an amplitude over 0.6 has broken down, and isn't counted, for the pair or for an atom. CCSD(T) also needs the same Hartree–Fock determinant in both bases. So under 100 eV it isn't given where a jump in the difference between their MP2 correlation energies suggests otherwise, as at about 0.2% of points. MP2 and CCSD(T) correlate the outer 35 of the 39 electrons, and are given only at distances where a gap still lies between those and the rest. In MP2 tests of four heavy pairs that freeze shallow shells, that raised the repulsion by up to 4% at 20 to 110 eV, and by up to 16% at a few eV.", "formulas": "ZBL, Kr–C and Molière aren't calculations of this pair. They're the general screened Coulomb formulas that simulators of sputtering and implantation use, with the last two on Firsov's screening length, as in SDTrimSP's manual (Mutzke et al., report IPP 2019-02).", "numerical_checks": "A sample of 89 pairs was searched again, about twice as widely. Atoms with open d shells are the hardest to search, and there is one such atom in 39 of those pairs, and two in 14. Of the sample's 1845 distances, the second search was over 0.05 eV lower at 5 (at worst by 0.08 eV, for Mg–La at 2.2 Å, or 4% of its energy of 2.11 eV), and the first at 4 (at worst by 0.12 eV, for Br–Zr at 2 Å, or 7.1% of its energy of -1.67 eV). At 24 test geometries of 12 pairs, a much finer grid, exact integrals on the same density, and dropping fewer nearly dependent functions each moved r²SCAN's repulsion by at most 0.004 eV, and at most 0.7%.", "lab_check": "This sort of pair hasn't been checked against measurements, which we have only for pairs of noble gases. Pairs of noble gases missed our check against 26 curves of 14 pairs, which were fitted to the scattering of fast beams between 1954 and 1974, and mostly come from one review (Leonas, Sov. Phys. Usp. 15, 266 (1973)). At the middles of those curves, from 0.4 to 78 eV, r²SCAN's closest approach is off by a mean 5.4% (the mark was 5%, the signed mean is +3.7% and the worst 13%), CCSD(T)'s by 5.4% and the ZBL formula's by 9.7%. In its changes between pairs, of a mean 0.61 Å, r²SCAN is off by 21% (the mark was a third), with the right sign in 219 of the 222 over 0.1 Å.", "free_atoms_in_r²SCAN": {"K": {"spin": 1, "highest_filled_level_eV": -2.59}, "Ca": {"spin": 0, "highest_filled_level_eV": -3.83}}, "energies_eV": [{"distance_Å": 0.2, "r²SCAN": 7441.4, "LDA": 7424.9, "PBE0": 7439.4, "ωB97M-V": 7444.7, "Hartree–Fock": 7451.6, "MP2": 7443.4, "CCSD(T)": 7444.8, "ZBL": 7286.2, "Kr–C": 7482.1, "Molière": 7226.9}, {"distance_Å": 0.25, "r²SCAN": 4801.6, "LDA": 4785.7, "PBE0": 4800.0, "ωB97M-V": 4804.4, "Hartree–Fock": 4814.3, "MP2": 4805.0, "CCSD(T)": 4806.1, "ZBL": 4548.6, "Kr–C": 4738.5, "Molière": 4646.3}, {"distance_Å": 0.3, "r²SCAN": 3190.4, "LDA": 3177.7, "PBE0": 3189.4, "ωB97M-V": 3193.0, "Hartree–Fock": 3201.8, "MP2": 3193.2, "CCSD(T)": 3194.7, "ZBL": 3001.6, "Kr–C": 3173.8, "Molière": 3185.9}, {"distance_Å": 0.35, "r²SCAN": 2187.9, "LDA": 2177.7, "PBE0": 2187.3, "ωB97M-V": 2190.3, "Hartree–Fock": 2196.8, "MP2": 2189.4, "CCSD(T)": 2190.7, "ZBL": 2063.6, "Kr–C": 2211.2, "Molière": 2287.0}, {"distance_Å": 0.4, "r²SCAN": 1559.0, "LDA": 1550.7, "PBE0": 1558.9, "ωB97M-V": 1561.4, "Hartree–Fock": 1567.2, "MP2": 1560.1, "CCSD(T)": 1561.3, "ZBL": 1464.9, "Kr–C": 1586.9, "Molière": 1697.3}, {"distance_Å": 0.45, "r²SCAN": 1146.1, "LDA": 1138.5, "PBE0": 1146.4, "ωB97M-V": 1148.6, "Hartree–Fock": 1155.6, "MP2": 1147.7, "CCSD(T)": 1148.7, "ZBL": 1067.1, "Kr–C": 1165.8, "Molière": 1291.2}, {"distance_Å": 0.5, "r²SCAN": 863.1, "LDA": 856.2, "PBE0": 863.3, "ωB97M-V": 865.6, "Hartree–Fock": 871.8, "MP2": 865.0, "CCSD(T)": 866.1, "ZBL": 794.1, "Kr–C": 873.1, "Molière": 1000.7}, {"distance_Å": 0.6, "r²SCAN": 526.7, "LDA": 521.1, "PBE0": 527.1, "ωB97M-V": 529.1, "Hartree–Fock": 535.4, "MP2": 528.9, "CCSD(T)": 529.9, "ZBL": 462.7, "Kr–C": 513.1, "Molière": 625.3}, {"distance_Å": 0.7, "r²SCAN": 338.2, "LDA": 333.5, "PBE0": 338.7, "ωB97M-V": 340.3, "Hartree–Fock": 346.6, "MP2": 339.7, "CCSD(T)": 341.1, "ZBL": 283.8, "Kr–C": 316.7, "Molière": 405.1}, {"distance_Å": 0.8, "r²SCAN": 213.4, "LDA": 209.9, "PBE0": 214.0, "ωB97M-V": 215.5, "Hartree–Fock": 221.0, "MP2": 215.1, "CCSD(T)": 216.1, "ZBL": 180.9, "Kr–C": 203.0, "Molière": 268.9}, {"distance_Å": 0.9, "r²SCAN": 136.7, "LDA": 133.7, "PBE0": 137.4, "ωB97M-V": 138.7, "Hartree–Fock": 143.9, "MP2": 138.5, "CCSD(T)": 139.4, "ZBL": 118.8, "Kr–C": 134.0, "Molière": 181.6}, {"distance_Å": 1.0, "r²SCAN": 93.29, "LDA": 90.3, "PBE0": 93.88, "ωB97M-V": 94.9, "Hartree–Fock": 100.3, "MP2": 94.81, "CCSD(T)": 95.66, "ZBL": 79.89, "Kr–C": 90.61, "Molière": 124.2}, {"distance_Å": 1.1, "r²SCAN": 67.52, "LDA": 64.94, "PBE0": 68.08, "ωB97M-V": 69.07, "Hartree–Fock": 73.9, "MP2": 69.52, "CCSD(T)": 69.92, "ZBL": 54.8, "Kr–C": 62.39, "Molière": 85.89}, {"distance_Å": 1.2, "r²SCAN": 48.27, "LDA": 45.92, "PBE0": 48.59, "ωB97M-V": 49.31, "Hartree–Fock": 54.01, "MP2": 49.96, "CCSD(T)": 50.25, "ZBL": 38.24, "Kr–C": 43.6, "Molière": 59.88}, {"distance_Å": 1.3, "r²SCAN": 34.77, "LDA": 32.73, "PBE0": 35.07, "ωB97M-V": 35.73, "Hartree–Fock": 39.8, "MP2": 36.48, "CCSD(T)": 36.68, "ZBL": 27.09, "Kr–C": 30.83, "Molière": 42.04}, {"distance_Å": 1.4, "r²SCAN": 25.22, "LDA": 23.46, "PBE0": 25.52, "ωB97M-V": 26.12, "Hartree–Fock": 29.53, "MP2": 26.88, "CCSD(T)": 27.04, "ZBL": 19.47, "Kr–C": 22.0, "Molière": 29.7}, {"distance_Å": 1.5, "r²SCAN": 18.36, "LDA": 16.86, "PBE0": 18.68, "ωB97M-V": 19.2, "Hartree–Fock": 22.05, "MP2": 20.0, "CCSD(T)": 20.08, "ZBL": 14.16, "Kr–C": 15.83, "Molière": 21.08}, {"distance_Å": 1.6, "r²SCAN": 13.45, "LDA": 12.17, "PBE0": 13.77, "ωB97M-V": 14.24, "Hartree–Fock": 16.58, "MP2": 15.04, "CCSD(T)": 15.06, "ZBL": 10.43, "Kr–C": 11.46, "Molière": 15.03}, {"distance_Å": 1.8, "r²SCAN": 7.49, "LDA": 6.565, "PBE0": 7.784, "ωB97M-V": 8.128, "Hartree–Fock": 9.77, "MP2": 8.45, "CCSD(T)": 8.543, "ZBL": 5.839, "Kr–C": 6.096, "Molière": 7.732}, {"distance_Å": 2.0, "r²SCAN": 4.328, "LDA": 3.76, "PBE0": 4.636, "ωB97M-V": 4.874, "Hartree–Fock": 6.148, "MP2": 5.352, "CCSD(T)": 5.322, "ZBL": 3.395, "Kr–C": 3.294, "Molière": 4.026}, {"distance_Å": 2.2, "r²SCAN": 2.669, "LDA": 2.323, "PBE0": 2.974, "ωB97M-V": 3.192, "Hartree–Fock": 4.038, "MP2": 3.636, "CCSD(T)": 3.507, "ZBL": 2.037, "Kr–C": 1.8, "Molière": 2.118}, {"distance_Å": 2.4, "r²SCAN": 1.743, "LDA": 1.534, "PBE0": 2.025, "ωB97M-V": 2.26, "Hartree–Fock": 2.817, "MP2": 2.564, "CCSD(T)": 2.449, "ZBL": 1.255, "Kr–C": 0.993, "Molière": 1.123}, {"distance_Å": 2.6, "r²SCAN": 1.158, "LDA": 1.032, "PBE0": 1.411, "ωB97M-V": 1.674, "Hartree–Fock": 2.038, "MP2": 1.798, "CCSD(T)": 1.735, "ZBL": 0.79, "Kr–C": 0.552, "Molière": 0.6}, {"distance_Å": 2.8, "r²SCAN": 0.761, "LDA": 0.691, "PBE0": 0.985, "ωB97M-V": 1.158, "Hartree–Fock": 1.498, "MP2": 1.217, "CCSD(T)": 1.153, "ZBL": 0.506, "Kr–C": 0.309, "Molière": 0.322}, {"distance_Å": 3.0, "r²SCAN": 0.492, "LDA": 0.344, "PBE0": 0.64, "ωB97M-V": 0.697, "Hartree–Fock": 1.116, "MP2": 0.782, "CCSD(T)": 0.71, "ZBL": 0.328, "Kr–C": 0.173, "Molière": 0.174}, {"distance_Å": 3.25, "r²SCAN": 0.198, "LDA": -0.001, "PBE0": 0.231, "ωB97M-V": 0.305, "Hartree–Fock": 0.659, "MP2": 0.415, "CCSD(T)": 0.326, "ZBL": 0.194, "Kr–C": 0.085, "Molière": 0.081}, {"distance_Å": 3.5, "r²SCAN": -0.065, "LDA": -0.198, "PBE0": -0.019, "ωB97M-V": 0.075, "Hartree–Fock": 0.353, "MP2": 0.198, "CCSD(T)": 0.092, "ZBL": 0.116, "Kr–C": 0.042, "Molière": 0.038}, {"distance_Å": 3.75, "r²SCAN": -0.209, "LDA": -0.293, "PBE0": -0.155, "ωB97M-V": -0.046, "Hartree–Fock": 0.165, "MP2": 0.086, "CCSD(T)": -0.033, "ZBL": 0.07, "Kr–C": 0.021, "Molière": 0.018}], "closest_approach": {"about": "The turning point of a head-on collision with that energy in the centre-of-mass frame, by interpolating each method's energies.", "values": [{"energy_eV": 1, "distance_Å": {"r²SCAN": 2.67, "LDA": 2.616, "PBE0": 2.792, "ωB97M-V": 2.864, "Hartree–Fock": 3.059, "MP2": 2.892, "CCSD(T)": 2.863, "ZBL": 2.497, "Kr–C": 2.398, "Molière": 2.437}, "formulas'_errors_in_%_of_r²SCAN's_distance": {"ZBL": -6.5, "Kr–C": -10.2, "Molière": -8.7}, "of_the_methods_but_Hartree–Fock": {"spread_in_%_of_r²SCAN's_distance": 10.3, "against_ZBL": "all stop the atoms farther apart"}}, {"energy_eV": 3, "distance_Å": {"r²SCAN": 2.149, "LDA": 2.09, "PBE0": 2.196, "ωB97M-V": 2.233, "Hartree–Fock": 2.363, "MP2": 2.309, "CCSD(T)": 2.285, "ZBL": 2.047, "Kr–C": 2.031, "Molière": 2.091}, "formulas'_errors_in_%_of_r²SCAN's_distance": {"ZBL": -4.7, "Kr–C": -5.5, "Molière": -2.7}, "of_the_methods_but_Hartree–Fock": {"spread_in_%_of_r²SCAN's_distance": 10.2, "against_ZBL": "all stop the atoms farther apart"}}, {"energy_eV": 10, "distance_Å": {"r²SCAN": 1.699, "LDA": 1.662, "PBE0": 1.71, "ωB97M-V": 1.724, "Hartree–Fock": 1.791, "MP2": 1.738, "CCSD(T)": 1.741, "ZBL": 1.614, "Kr–C": 1.643, "Molière": 1.722}, "formulas'_errors_in_%_of_r²SCAN's_distance": {"ZBL": -5.0, "Kr–C": -3.3, "Molière": 1.3}, "of_the_methods_but_Hartree–Fock": {"spread_in_%_of_r²SCAN's_distance": 4.7, "against_ZBL": "all stop the atoms farther apart"}}, {"energy_eV": 30, "distance_Å": {"r²SCAN": 1.346, "LDA": 1.326, "PBE0": 1.349, "ωB97M-V": 1.356, "Hartree–Fock": 1.395, "MP2": 1.364, "CCSD(T)": 1.366, "ZBL": 1.27, "Kr–C": 1.308, "Molière": 1.397}, "formulas'_errors_in_%_of_r²SCAN's_distance": {"ZBL": -5.6, "Kr–C": -2.8, "Molière": 3.8}, "of_the_methods_but_Hartree–Fock": {"spread_in_%_of_r²SCAN's_distance": 2.9, "against_ZBL": "all stop the atoms farther apart"}}, {"energy_eV": 100, "distance_Å": {"r²SCAN": 0.981, "LDA": 0.972, "PBE0": 0.982, "ωB97M-V": 0.985, "Hartree–Fock": 1.001, "MP2": 0.985, "CCSD(T)": 0.987, "ZBL": 0.943, "Kr–C": 0.974, "Molière": 1.058}, "formulas'_errors_in_%_of_r²SCAN's_distance": {"ZBL": -3.9, "Kr–C": -0.6, "Molière": 7.9}, "of_the_methods_but_Hartree–Fock": {"spread_in_%_of_r²SCAN's_distance": 1.5, "against_ZBL": "all stop the atoms farther apart"}}, {"energy_eV": 300, "distance_Å": {"r²SCAN": 0.726, "LDA": 0.723, "PBE0": 0.727, "ωB97M-V": 0.728, "Hartree–Fock": 0.732, "MP2": 0.727, "CCSD(T)": 0.728, "ZBL": 0.688, "Kr–C": 0.712, "Molière": 0.773}, "formulas'_errors_in_%_of_r²SCAN's_distance": {"ZBL": -5.2, "Kr–C": -2.0, "Molière": 6.4}, "of_the_methods_but_Hartree–Fock": {"spread_in_%_of_r²SCAN's_distance": 0.7, "against_ZBL": "all stop the atoms farther apart"}}, {"energy_eV": 1000, "distance_Å": {"r²SCAN": 0.4735, "LDA": 0.4722, "PBE0": 0.4735, "ωB97M-V": 0.4739, "Hartree–Fock": 0.4751, "MP2": 0.4738, "CCSD(T)": 0.474, "ZBL": 0.4607, "Kr–C": 0.4762, "Molière": 0.5}, "formulas'_errors_in_%_of_r²SCAN's_distance": {"ZBL": -2.7, "Kr–C": 0.6, "Molière": 5.6}, "of_the_methods_but_Hartree–Fock": {"spread_in_%_of_r²SCAN's_distance": 0.4, "against_ZBL": "all stop the atoms farther apart"}}, {"energy_eV": 3000, "distance_Å": {"r²SCAN": 0.3079, "LDA": 0.3074, "PBE0": 0.3079, "ωB97M-V": 0.308, "Hartree–Fock": 0.3084, "MP2": 0.308, "CCSD(T)": 0.3081, "ZBL": 0.3001, "Kr–C": 0.3075, "Molière": 0.3086}, "formulas'_errors_in_%_of_r²SCAN's_distance": {"ZBL": -2.5, "Kr–C": -0.1, "Molière": 0.2}, "of_the_methods_but_Hartree–Fock": {"spread_in_%_of_r²SCAN's_distance": 0.2, "against_ZBL": "all stop the atoms farther apart"}}]}, "momentum_transfer_cross_section": {"about": "The classical scattering integral of 1 − cos θ over the impact area, at that energy in the centre-of-mass frame, by our own quadrature. A calculated curve counts only where it's positive, so the pair's attraction is left out. The nuclear stopping is the energy that the moving atom loses to one at rest, integrated over the impact area, and so is that area times half its loss in a head-on collision. It's for the elements' mean masses, and leaves out electronic stopping.", "values": [{"energy_eV": 100, "area_Å²": {"r²SCAN": 3.74, "LDA": 3.66, "PBE0": 3.75, "ωB97M-V": 3.78, "Hartree–Fock": 3.94, "MP2": 3.79, "CCSD(T)": 3.81, "ZBL": 3.37, "Kr–C": 3.61, "Molière": 4.21}, "formulas'_errors_in_%_of_r²SCAN's_area": {"ZBL": -9.8, "Kr–C": -3.6, "Molière": 12.7}, "nuclear_stopping": {"K on Ca": {"energy_in_the_laboratory_eV": 198, "eV_Å²": {"r²SCAN": 369.0, "ZBL": 333.0}}, "Ca on K": {"energy_in_the_laboratory_eV": 203, "eV_Å²": {"r²SCAN": 378.0, "ZBL": 341.0}}}}, {"energy_eV": 300, "area_Å²": {"r²SCAN": 2.04, "LDA": 2.02, "PBE0": 2.05, "ωB97M-V": 2.05, "Hartree–Fock": 2.09, "MP2": 2.05, "CCSD(T)": 2.06, "ZBL": 1.86, "Kr–C": 2.0, "Molière": 2.37}, "formulas'_errors_in_%_of_r²SCAN's_area": {"ZBL": -8.7, "Kr–C": -2.3, "Molière": 16.0}, "nuclear_stopping": {"K on Ca": {"energy_in_the_laboratory_eV": 593, "eV_Å²": {"r²SCAN": 605.0, "ZBL": 552.0}}, "Ca on K": {"energy_in_the_laboratory_eV": 608, "eV_Å²": {"r²SCAN": 620.0, "ZBL": 566.0}}}}, {"energy_eV": 1000, "area_Å²": {"r²SCAN": 0.95, "LDA": 0.943, "PBE0": 0.95, "ωB97M-V": 0.952, "Hartree–Fock": 0.959, "MP2": 0.951, "CCSD(T)": 0.953, "ZBL": 0.878, "Kr–C": 0.94, "Molière": 1.08}, "formulas'_errors_in_%_of_r²SCAN's_area": {"ZBL": -7.5, "Kr–C": -1.0, "Molière": 13.4}, "nuclear_stopping": {"K on Ca": {"energy_in_the_laboratory_eV": 1976, "eV_Å²": {"r²SCAN": 938.0, "ZBL": 867.0}}, "Ca on K": {"energy_in_the_laboratory_eV": 2025, "eV_Å²": {"r²SCAN": 961.0, "ZBL": 889.0}}}}, {"energy_eV": 3000, "area_Å²": {"r²SCAN": 0.416, "LDA": 0.415, "PBE0": 0.416, "ωB97M-V": 0.417, "Hartree–Fock": 0.418, "MP2": 0.417, "CCSD(T)": 0.417, "ZBL": 0.396, "Kr–C": 0.42, "Molière": 0.444}, "formulas'_errors_in_%_of_r²SCAN's_area": {"ZBL": -5.0, "Kr–C": 0.8, "Molière": 6.6}, "nuclear_stopping": {"K on Ca": {"energy_in_the_laboratory_eV": 5927, "eV_Å²": {"r²SCAN": 1230.0, "ZBL": 1170.0}}, "Ca on K": {"energy_in_the_laboratory_eV": 6075, "eV_Å²": {"r²SCAN": 1260.0, "ZBL": 1200.0}}}}]}, "electronic_states": {"about": "In r²SCAN. The screening is the energy as a share of the bare nuclei's repulsion. The spin is the excess of electrons with one spin over those with the other, or 2S. Where S² is well over S(S + 1), the determinant mixes several spin states, and its spin needn't be the true ground state's. Other methods' spins are given where their lowest configuration's differs. A dipole is positive if the second atom's end is. The next configuration's energy is over the lowest's, and is given only where one that was run lies within 1 eV. It has to differ in its numbers of σ, π, δ or φ electrons, or of doubly filled orbitals.", "values": [{"distance_Å": 0.2, "screening": 0.272, "electrons": "17 σ, 18 π, 4 δ", "spin": 3, "S²": 3.75, "highest_filled_level_eV": -5.73, "dipole_D": -0.27, "starts_tried": 11}, {"distance_Å": 0.25, "screening": 0.219, "electrons": "18 σ, 17 π, 4 δ", "spin": 3, "S²": 3.75, "highest_filled_level_eV": -3.81, "dipole_D": -0.3, "spin_in_other_methods": {"LDA": 1, "ωB97M-V": 1, "MP2": 1, "CCSD(T)": 1}, "next_configuration_eV": 0.2, "starts_tried": 16}, {"distance_Å": 0.3, "screening": 0.175, "electrons": "19 σ, 16 π, 4 δ", "spin": 1, "S²": 0.75, "highest_filled_level_eV": -3.16, "dipole_D": -0.37, "next_configuration_eV": 0.89, "starts_tried": 12}, {"distance_Å": 0.35, "screening": 0.14, "electrons": "19 σ, 16 π, 4 δ", "spin": 1, "S²": 0.75, "highest_filled_level_eV": -2.9, "dipole_D": -0.67, "next_configuration_eV": 0.86, "starts_tried": 8}, {"distance_Å": 0.4, "screening": 0.114, "electrons": "19 σ, 16 π, 4 δ", "spin": 1, "S²": 0.75, "highest_filled_level_eV": -2.78, "dipole_D": -0.87, "next_configuration_eV": 0.27, "starts_tried": 7}, {"distance_Å": 0.45, "screening": 0.0943, "electrons": "18 σ, 17 π, 4 δ", "spin": 1, "S²": 1.0, "highest_filled_level_eV": -3.05, "dipole_D": 0.92, "next_configuration_eV": 0.47, "starts_tried": 16}, {"distance_Å": 0.5, "screening": 0.0789, "electrons": "18 σ, 17 π, 4 δ", "spin": 3, "S²": 3.75, "highest_filled_level_eV": -3.35, "dipole_D": 1.16, "starts_tried": 16}, {"distance_Å": 0.6, "screening": 0.0578, "electrons": "18 σ, 17 π, 4 δ", "spin": 3, "S²": 3.75, "highest_filled_level_eV": -4.8, "dipole_D": 0.23, "starts_tried": 12}, {"distance_Å": 0.7, "screening": 0.0433, "electrons": "18 σ, 18 π, 3 δ", "spin": 3, "S²": 3.75, "highest_filled_level_eV": -5.61, "dipole_D": 0.19, "spin_in_other_methods": {"LDA": 1, "MP2": 1, "CCSD(T)": 1}, "next_configuration_eV": 0.26, "starts_tried": 19}, {"distance_Å": 0.8, "screening": 0.0312, "electrons": "19 σ, 18 π, 2 δ", "spin": 5, "S²": 8.75, "highest_filled_level_eV": -4.98, "dipole_D": 0.33, "starts_tried": 20}, {"distance_Å": 0.9, "screening": 0.0225, "electrons": "19 σ, 18 π, 2 δ", "spin": 5, "S²": 8.75, "highest_filled_level_eV": -4.3, "dipole_D": 0.35, "next_configuration_eV": 0.79, "starts_tried": 22}, {"distance_Å": 1.0, "screening": 0.017, "electrons": "20 σ, 18 π, 1 δ", "spin": 3, "S²": 3.76, "highest_filled_level_eV": -3.85, "dipole_D": 0.32, "spin_in_other_methods": {"Hartree–Fock": 5}, "next_configuration_eV": 0.08, "starts_tried": 27}, {"distance_Å": 1.1, "screening": 0.0136, "electrons": "21 σ, 17 π, 1 δ", "spin": 3, "S²": 3.81, "highest_filled_level_eV": -3.19, "dipole_D": 0.06, "spin_in_other_methods": {"Hartree–Fock": 5, "MP2": 1}, "next_configuration_eV": 0.17, "starts_tried": 27}, {"distance_Å": 1.2, "screening": 0.0106, "electrons": "22 σ, 16 π, 1 δ", "spin": 1, "S²": 0.75, "highest_filled_level_eV": -2.09, "dipole_D": 0.18, "next_configuration_eV": 0.04, "starts_tried": 20}, {"distance_Å": 1.3, "screening": 0.00826, "electrons": "22 σ, 17 π", "spin": 1, "S²": 0.79, "highest_filled_level_eV": -2.42, "dipole_D": -0.03, "next_configuration_eV": 0.14, "starts_tried": 18}, {"distance_Å": 1.4, "screening": 0.00645, "electrons": "22 σ, 17 π", "spin": 1, "S²": 0.78, "highest_filled_level_eV": -2.27, "dipole_D": -0.33, "next_configuration_eV": 0.21, "starts_tried": 18}, {"distance_Å": 1.5, "screening": 0.00503, "electrons": "22 σ, 17 π", "spin": 1, "S²": 0.78, "highest_filled_level_eV": -2.17, "dipole_D": -0.73, "next_configuration_eV": 0.22, "starts_tried": 18}, {"distance_Å": 1.6, "screening": 0.00393, "electrons": "22 σ, 17 π", "spin": 1, "S²": 0.78, "highest_filled_level_eV": -2.08, "dipole_D": -1.18, "next_configuration_eV": 0.22, "starts_tried": 19}, {"distance_Å": 1.8, "screening": 0.00246, "electrons": "22 σ, 17 π", "spin": 1, "S²": 0.78, "highest_filled_level_eV": -1.82, "dipole_D": -1.98, "next_configuration_eV": 0.18, "starts_tried": 19}, {"distance_Å": 2.0, "screening": 0.00158, "electrons": "22 σ, 17 π", "spin": 1, "S²": 0.84, "highest_filled_level_eV": -2.05, "dipole_D": -2.33, "next_configuration_eV": 0.39, "starts_tried": 18}, {"distance_Å": 2.2, "screening": 0.00107, "electrons": "22 σ, 17 π", "spin": 1, "S²": 0.88, "highest_filled_level_eV": -2.31, "dipole_D": -3.14, "next_configuration_eV": 0.5, "starts_tried": 14}, {"distance_Å": 2.4, "screening": 0.000765, "electrons": "22 σ, 17 π", "spin": 1, "S²": 0.9, "highest_filled_level_eV": -2.38, "dipole_D": -3.68, "next_configuration_eV": 0.51, "starts_tried": 14}, {"distance_Å": 2.6, "screening": 0.00055, "electrons": "22 σ, 17 π", "spin": 1, "S²": 0.92, "highest_filled_level_eV": -2.32, "dipole_D": -4.02, "next_configuration_eV": 0.45, "starts_tried": 18}, {"distance_Å": 2.8, "screening": 0.000389, "electrons": "22 σ, 17 π", "spin": 1, "S²": 0.93, "highest_filled_level_eV": -2.22, "dipole_D": -4.26, "next_configuration_eV": 0.32, "starts_tried": 19}, {"distance_Å": 3.0, "screening": 0.00027, "electrons": "22 σ, 17 π", "spin": 1, "S²": 0.94, "highest_filled_level_eV": -2.11, "dipole_D": -4.46, "next_configuration_eV": 0.13, "starts_tried": 18}, {"distance_Å": 3.25, "screening": 0.000118, "electrons": "23 σ, 16 π", "spin": 1, "S²": 0.79, "highest_filled_level_eV": -2.51, "dipole_D": -2.16, "next_configuration_eV": 0.1, "starts_tried": 18}, {"distance_Å": 3.5, "screening": -4.13e-05, "electrons": "23 σ, 16 π", "spin": 1, "S²": 0.79, "highest_filled_level_eV": -2.53, "dipole_D": -2.5, "next_configuration_eV": 0.28, "starts_tried": 18}, {"distance_Å": 3.75, "screening": -0.000143, "electrons": "23 σ, 16 π", "spin": 1, "S²": 0.79, "highest_filled_level_eV": -2.55, "dipole_D": -2.72, "next_configuration_eV": 0.43, "starts_tried": 14}]}, "convergence_with_the_basis": [{"distance_Å": 0.3, "r²SCAN_eV": {"double_zeta": 3217.7, "triple_zeta": 3190.4, "quadruple_zeta": 3188.2}, "triple_over_quadruple_in_%": 0.1}, {"distance_Å": 0.7, "r²SCAN_eV": {"double_zeta": 348.3, "triple_zeta": 338.2, "quadruple_zeta": 337.8}, "triple_over_quadruple_in_%": 0.1}, {"distance_Å": 1.4, "r²SCAN_eV": {"double_zeta": 26.01, "triple_zeta": 25.22, "quadruple_zeta": 25.12}, "triple_over_quadruple_in_%": 0.4}, {"distance_Å": 2.2, "r²SCAN_eV": {"double_zeta": 2.828, "triple_zeta": 2.669, "quadruple_zeta": 2.647}, "triple_over_quadruple_in_%": 0.8}], "against_VASP": {"about": "How close VASP's PAW files can come. These are other runs than those above: r²SCAN without spin and with Fermi smearing of 0.3 eV, for the pair and its atoms, so that both codes treat spin and occupations alike. The values are free energies. VASP had its PBE-made files, a cubic box of 11 Å and the stated cutoff. Its error is against PySCF with all electrons, and includes those of its frozen cores, its overlapping spheres, its cutoff and its box, and that of PySCF's basis. The box's reached 3.5% in tests with Cs, at 3 eV. VASP's error is given as a percentage only where the all-electron repulsion is over 3 eV. A null is a run that didn't converge or finish, as VASP's may not where its spheres overlap far.", "values": [{"distance_Å": 0.8, "all_electrons_eV": 214.7, "VASP_eV": {"K_pv and Ca_pv at 400 eV": 211.1, "K_sv and Ca_sv at 400 eV": 200.3, "K_sv_GW and Ca_sv_GW at 900 eV": 225.1}, "error_in_%": {"K_pv and Ca_pv at 400 eV": -1.7, "K_sv and Ca_sv at 400 eV": -6.7, "K_sv_GW and Ca_sv_GW at 900 eV": 4.9}}, {"distance_Å": 0.9, "all_electrons_eV": 137.8, "VASP_eV": {"K_pv and Ca_pv at 400 eV": 143.1, "K_sv and Ca_sv at 400 eV": 107.3, "K_sv_GW and Ca_sv_GW at 900 eV": 152.4}, "error_in_%": {"K_pv and Ca_pv at 400 eV": 3.9, "K_sv and Ca_sv at 400 eV": -22.1, "K_sv_GW and Ca_sv_GW at 900 eV": 10.6}}, {"distance_Å": 1.0, "all_electrons_eV": 93.55, "VASP_eV": {"K_pv and Ca_pv at 400 eV": 98.31, "K_sv and Ca_sv at 400 eV": 64.84, "K_sv_GW and Ca_sv_GW at 900 eV": 105.8}, "error_in_%": {"K_pv and Ca_pv at 400 eV": 5.1, "K_sv and Ca_sv at 400 eV": -30.7, "K_sv_GW and Ca_sv_GW at 900 eV": 13.1}}, {"distance_Å": 1.1, "all_electrons_eV": 67.48, "VASP_eV": {"K_pv and Ca_pv at 400 eV": 68.88, "K_sv and Ca_sv at 400 eV": 60.78, "K_sv_GW and Ca_sv_GW at 900 eV": 74.54}, "error_in_%": {"K_pv and Ca_pv at 400 eV": 2.1, "K_sv and Ca_sv at 400 eV": -9.9, "K_sv_GW and Ca_sv_GW at 900 eV": 10.5}}, {"distance_Å": 1.2, "all_electrons_eV": 48.0, "VASP_eV": {"K_pv and Ca_pv at 400 eV": 49.37, "K_sv and Ca_sv at 400 eV": 60.28, "K_sv_GW and Ca_sv_GW at 900 eV": 52.21}, "error_in_%": {"K_pv and Ca_pv at 400 eV": 2.9, "K_sv and Ca_sv at 400 eV": 25.6, "K_sv_GW and Ca_sv_GW at 900 eV": 8.8}}, {"distance_Å": 1.3, "all_electrons_eV": 34.51, "VASP_eV": {"K_pv and Ca_pv at 400 eV": 35.99, "K_sv and Ca_sv at 400 eV": 45.09, "K_sv_GW and Ca_sv_GW at 900 eV": 36.59}, "error_in_%": {"K_pv and Ca_pv at 400 eV": 4.3, "K_sv and Ca_sv at 400 eV": 30.6, "K_sv_GW and Ca_sv_GW at 900 eV": 6.0}}, {"distance_Å": 1.4, "all_electrons_eV": 24.97, "VASP_eV": {"K_pv and Ca_pv at 400 eV": 26.42, "K_sv and Ca_sv at 400 eV": 31.38, "K_sv_GW and Ca_sv_GW at 900 eV": 25.79}, "error_in_%": {"K_pv and Ca_pv at 400 eV": 5.8, "K_sv and Ca_sv at 400 eV": 25.7, "K_sv_GW and Ca_sv_GW at 900 eV": 3.3}}, {"distance_Å": 1.5, "all_electrons_eV": 18.12, "VASP_eV": {"K_pv and Ca_pv at 400 eV": 19.38, "K_sv and Ca_sv at 400 eV": 21.54, "K_sv_GW and Ca_sv_GW at 900 eV": 18.34}, "error_in_%": {"K_pv and Ca_pv at 400 eV": 7.0, "K_sv and Ca_sv at 400 eV": 18.9, "K_sv_GW and Ca_sv_GW at 900 eV": 1.2}}, {"distance_Å": 1.6, "all_electrons_eV": 13.19, "VASP_eV": {"K_pv and Ca_pv at 400 eV": 14.22, "K_sv and Ca_sv at 400 eV": 14.92, "K_sv_GW and Ca_sv_GW at 900 eV": 13.19}, "error_in_%": {"K_pv and Ca_pv at 400 eV": 7.8, "K_sv and Ca_sv at 400 eV": 13.2, "K_sv_GW and Ca_sv_GW at 900 eV": 0.0}}, {"distance_Å": 1.8, "all_electrons_eV": 7.155, "VASP_eV": {"K_pv and Ca_pv at 400 eV": 7.792, "K_sv and Ca_sv at 400 eV": 7.673, "K_sv_GW and Ca_sv_GW at 900 eV": 7.115}, "error_in_%": {"K_pv and Ca_pv at 400 eV": 8.9, "K_sv and Ca_sv at 400 eV": 7.2, "K_sv_GW and Ca_sv_GW at 900 eV": -0.6}}, {"distance_Å": 2.0, "all_electrons_eV": 4.101, "VASP_eV": {"K_pv and Ca_pv at 400 eV": 4.501, "K_sv and Ca_sv at 400 eV": 4.325, "K_sv_GW and Ca_sv_GW at 900 eV": 4.102}, "error_in_%": {"K_pv and Ca_pv at 400 eV": 9.8, "K_sv and Ca_sv at 400 eV": 5.4, "K_sv_GW and Ca_sv_GW at 900 eV": 0.0}}]}, "run_times": ["a free atom's levels in PySCF, in r²SCAN and then Hartree–Fock, to choose its frozen core, 2 runs (1 atoms): 3 s each on 16 vCPUs (AMD EPYC).", "all-electron runs of a free atom in PySCF: a search of its configurations in r²SCAN, and then LDA, PBE0, ωB97M-V, Hartree–Fock, MP2 and CCSD(T), 2 runs (1 atoms): 16 to 32 s each on 16 vCPUs (AMD EPYC).", "all-electron runs of the pair at each distance in PySCF: a search of its configurations in r²SCAN, and then LDA, PBE0, ωB97M-V, Hartree–Fock, MP2 and CCSD(T) (2 atoms): 4,467 s on 16 vCPUs (Intel Xeon).", "a search of the pair's configurations, in all-electron Hartree–Fock in PySCF (2 atoms): 490 s on 16 vCPUs (AMD EPYC).", "a wider search of the pair's configurations, in all-electron r²SCAN in PySCF (2 atoms): 439 s on 16 vCPUs (Intel Xeon).", "all-electron r²SCAN single points without spin in PySCF, of the pair and its atoms (2 atoms): 50 s on 16 vCPUs (AMD EPYC)."]}